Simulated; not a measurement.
{"formula": "Sc3FeZn2", "space_group": "P4/mmm", "property": "magnetocrystalline anisotropy and orbital moments", "method": {"name": "r²SCAN with spin–orbit coupling, in the projected form, by second variation, summed by tetrahedra", "program": "dft", "known_error": "On 20 ferromagnetic metals in our tests, given their measured structures and orders, it had the measured easy direction for 16 and the anisotropy constant within a factor of two for 10, but another order can reverse its sign. r²SCAN has no unique form for spins that can tilt. On 60 random magnets with small cells, in the DFT code but with smearing, older PAW data and coarser k-meshes, the spin–orbit part in its multicollinear form, which we trust less, differed from the projected form's by a median of 21%, and had the other sign for 6. In the projected form, second variation came within 10% of self-consistent runs for 56 of the 58 of those that had both."}, "notes": ["The anisotropy is for 0 K, and includes the dipolar energy. We haven't tested the orbital moments against measurements.", "An element's sites are numbered as they come in the structure.", "The remaining notes are on the crystal's structure and ground state.", "r²SCAN puts the magnetic metals Cr, Fe and Co too low in energy beside many of their compounds, so one that has been made can seem unstable, most of all where that element is among its competing phases.", "r²SCAN can give a metal moments that are too large, or that the real one lacks, and can choose the wrong order."], "caution": "Some of these results are doubtful; see the notes after them.", "structure": {"cell": {"a": 3.271, "c": 10.034}, "sites": [["Sc", "1a", 0, 0, 0], ["Sc", "2g", 0, 0, 0.3452], ["Fe", "1d", 0.5, 0.5, 0.5], ["Zn", "2h", 0.5, 0.5, 0.1719]], "relaxed_in": "r²SCAN", "starting_structure": "a calculated one from the Alexandria database"}, "values": {"anisotropy_constant_MJ_per_m3": -0.04, "anisotropy_energy_meV_per_magnetic_atom": -0.026, "easy_plane_at_right_angles_to": "c", "direction_is_clear_of_the_k_point_error": true, "spin_magnetisation_T": 0.08, "orbital_moments_μB": {"spins along c": {"Sc2": -0.002, "Fe": 0.055}, "spins along a": {"Sc2": -0.004, "Fe": 0.059}}}, "ground_state": {"method": "r²SCAN", "program": "dft", "energy_above_hull_meV_per_atom": 67, "magnetic_order": "ferromagnetic", "kind_of_order_is_decided_in_this_method": false}, "notes_on_the_results": {"notes": ["Spin–orbit coupling is added to the collinear state by second variation. In r²SCAN the spin moments within atomic spheres are Sc1 −0.07, Sc2 −0.36, Fe 2.36 μB. The magnetic atoms are taken to be those of Fe.", "The spins lie in the plane at right angles to c. Along c they cost 0.0265 meV per magnetic atom more, so K = −0.0395 MJ/m³, to within about 0.0118 from the k-points and how they are summed.", "In meV per magnetic atom, the energy along a less that along c is made of −0.0153 from spin–orbit coupling in second variation with smearing, +0.0075 from removing the smearing and −0.0187 from the dipolar fields between the atoms (without a sample's shape). Half the change in each element's spin–orbit energy is Sc +0.0252, Fe −0.0428, Zn +0.0032. That splits what two elements cause together equally between them, and would add up to the first part if second order were exact.", "Orbital moments are means over a site's atoms, projected on orthogonalised (Löwdin) atomic orbitals, in second variation, and positive where parallel to the atom's spin.", "The anisotropy field 2|K|/M would be 1.20 T, but no field, magnetic hardness or energy product is given as a value where μ₀M is under 0.2 T.", "The elements' parts nearly cancel, so second variation may be far off a self-consistent result.", "The dipolar part is summed over the spin density of the run without spin–orbit coupling. It leaves out each atom's field on itself, taking an atom to be all the points that lie nearest to it. With touching spheres as the atoms, it would be −0.0163 meV per magnetic atom, in place of −0.0187.", "In its projected form, r²SCAN sees the spin density only along the direction that is being tested, so a tilt of the spins away from that direction has no exchange field.", "The finest k-mesh has 3,456 points. The directions' energies are summed on it by tetrahedra, which have no smearing but converge more slowly with the k-mesh. The density, the spin and orbital moments and the elements' shares have a Gaussian smearing of 0.1 eV. The PAW data and the cutoff, of 561 eV, are the defaults of the DFT code.", "The remaining notes are on the crystal's structure and ground state.", "The magnetic order is undecided, since the lowest states are too close to rank with confidence."]}, "run_times": {"this_property": ["r²SCAN single point (6 atoms, 432 k-points, spin-polarised): 28 s on 4 vCPUs (Intel Xeon).", "NumPy and SciPy, dipolar sum over the spin density: 5 s on 4 vCPUs (Intel Xeon).", "r²SCAN single point with force-theorem magnetic anisotropy, continued from the converged state (6 atoms, 432 k-points, 3,456-point k-mesh for the non-self-consistent bands, spin-polarised): 3.3 min on 4 vCPUs (Intel Xeon).", "Together these used 15 vCPU-minutes."]}}